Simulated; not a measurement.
{"formula": "NaAgSr2Cl6", "space_group": "R3", "property": "band gap", "method": {"name": "HSE06, without phonons or spin–orbit coupling, but for the values that name the coupling", "program": "dft"}, "notes": ["HSE06's band edges were sought on its k-mesh, at points where the ground state's bands lie at or near their edges, and where its own levels pointed to a narrower gap. So a place that symmetry doesn't fix is usually taken from those bands, and is only rough.", "Coordinates of k are in the reciprocal axes of the conventional cell."], "structure": {"cell": {"a": 7.106, "c": 18.941}, "sites": [["Na", "3a", 0, 0, 0], ["Ag", "3a", 0, 0, 0.4985], ["Sr", "3a", 0, 0, 0.2018], ["Sr", "3a", 0, 0, 0.7005], ["Cl", "9b", 0.0238, 0.709, 0.5972], ["Cl", "9b", 0.0235, 0.3143, 0.0973]], "relaxed_in": "r²SCAN+rVV10", "starting_structure": "a calculated one from the Alexandria database"}, "values": {"band_gap_eV": 5.07, "gap_type": "indirect, but nearly direct", "valence_top_at": "near k = (0, 0, 0.3)", "conduction_bottom_at": "Γ", "least_direct_gap_eV": 5.08, "least_direct_gap_at": "Γ", "band_gap_with_spin_orbit_eV": 5.03}, "ground_state": {"method": "r²SCAN+rVV10", "program": "dft", "energy_above_hull_meV_per_atom": 63, "band_gap_eV": 4.03, "magnetic_order": "none"}, "notes_on_the_results": {"notes": ["At their nearest, the two edges' k-points lie 0.10 Å⁻¹ apart.", "The gap with spin–orbit coupling is HSE06's, less the 0.04 eV that the coupling takes from the gap in r²SCAN on this structure."], "on_the_method": {"known_error": "In our tests on ten ionic halides to which it gave 4 to 6 eV, HSE06 was 1.1 to 2.6 eV narrower than the measured band gap."}}, "run_times": {"this_property": ["HSE06 single point with band energies (10 atoms, 25 k-points, bands at 4 k-points): 19 s on 16 vCPUs (Intel Xeon).", "r²SCAN single point, 2 runs (10 atoms): 10 s (50 k-points) and 19 s (162 k-points) on 4 vCPUs (Intel Xeon).", "r²SCAN single point with band energies, 3 runs (10 atoms, 50 k-points): from 8 s (bands at 7 k-points) to 35 s (bands at 41 k-points) on 4 vCPUs (Intel Xeon), summing to 64 s.", "r²SCAN+SOC single point with band energies (10 atoms, 50 k-points, with a search for the band edges over many further k-points): 66 s on 16 vCPUs (Intel Xeon).", "Together these used 29 vCPU-minutes.", "Of these, the runs added for a study of the band edges with spin–orbit coupling (methods run: r²SCAN, r²SCAN+SOC) used 24 vCPU-minutes.", "A calculation may also rest on runs that weren't added for it."]}}